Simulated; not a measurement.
{"formula": "Mn2Ir5GeB2", "space_group": "P4/mbm", "property": "electric field gradients and quadrupole couplings", "method": {"name": "r²SCAN", "program": "dft", "known_error": "These runs use the DFT code's usual PAW data, as the ground state did."}, "notes": ["The gradients are for atoms at rest. Vzz is the tensor's principal value of largest size. A coupling is the size of eQVzz/h, for the isotope's tabulated quadrupole moment Q (Stone, IAEA, INDC(NDS)-0833, 2021). A site's number counts its element's sites in the structure's order.", "Spin–orbit coupling is left out, which can move the gradients at and beside Ir. In our tests it moved some heavy elements' by next to nothing, and Bi's in Bi₂Se₃ by over half.", "The gradients are those of the magnetic state, whose order, uneven filling of the orbitals or slight distortion can give a site a gradient or an asymmetry that the structure's symmetry forbids. Where it makes a site's atoms differ, the largest is given. An NQR line leaves out the hyperfine field of that order, which would split it.", "The remaining notes are on the crystal's structure and ground state.", "r²SCAN can give a metal moments that are too large, or that the real one lacks, and can choose the wrong order."], "caution": "Some of these results are doubtful; see the notes after them.", "structure": {"cell": {"a": 9.387, "c": 2.903}, "sites": [["Mn", "4g", 0.1759, 0.6759, 0], ["Ir", "2c", 0, 0.5, 0.5], ["Ir", "8j", 0.0724, 0.2126, 0.5], ["Ge", "2a", 0, 0, 0], ["B", "4g", 0.3745, 0.8745, 0]], "relaxed_in": "r²SCAN", "starting_structure": "a calculated one from the Alexandria database"}, "values": {"sites": {"Mn": {"Vzz_1e21_V_per_m2": 1.99, "asymmetry": 0.88, "isotope": "55Mn", "quadrupole_coupling_size_MHz": 15.9, "highest_NQR_line_MHz": 4.27}, "Ir1": {"Vzz_1e21_V_per_m2": -5.66, "asymmetry": 0.54, "Vzz_axis": "at right angles to c", "isotope": "191Ir", "quadrupole_coupling_size_MHz": 112, "highest_NQR_line_MHz": 58.4}, "Ir2": {"Vzz_1e21_V_per_m2": -2.92, "asymmetry": 0.38, "Vzz_axis": "at right angles to c", "isotope": "191Ir", "quadrupole_coupling_size_MHz": 57.6, "highest_NQR_line_MHz": 29.5}, "Ge": {"Vzz_1e21_V_per_m2": 8.78, "asymmetry": 0.0, "isotope": "73Ge", "quadrupole_coupling_size_MHz": 41.6, "highest_NQR_line_MHz": 6.93}, "B": {"Vzz_1e21_V_per_m2": 0.26, "asymmetry": 0.6, "isotope": "11B", "quadrupole_coupling_size_MHz": 0.255, "highest_NQR_line_MHz": 0.135}}}, "ground_state": {"method": "r²SCAN", "program": "dft", "energy_above_hull_meV_per_atom": 0, "magnetic_order": "antiferromagnetic"}, "notes_on_the_results": {"notes": ["At Ir1, a coarser mesh of k-points changes the gradient by 7%.", "By Löwdin's projections in the DFT code, Ir1's d orbitals hold 7.95 electrons, and dxy + dx²−y² − (dxz + dyz)/2 − dz² is +0.23, with z along the axis of Vzz; Ir2's d orbitals hold 8.06 electrons, and dxy + dx²−y² − (dxz + dyz)/2 − dz² is −0.14, with z along the axis of Vzz. These counts move charge from anions to cations, so they compare only between sites with like neighbours, and to about 0.03 electron. A positive imbalance makes Vzz more positive, but uneven p orbitals, which aren't counted, often outweigh it.", "The gradient at Ir1 and Ir2 is less sure than the known error says.", "At Mn, Ge and B, a coarser mesh of k-points may change the gradient by up to a quarter, or by 0.04 × 10²¹ V/m² where it is small.", "Where the asymmetry is near 1, Vzz's sign and axis say little."]}, "run_times": {"this_property": ["r²SCAN single point with electric field gradients (40 atoms, 192 k-points, spin-polarised): 3.4 min on 16 vCPUs (Intel Xeon).", "r²SCAN single point with electric field gradients on a coarser k-mesh as a check (40 atoms, 175 k-points, spin-polarised): 2.4 min on 16 vCPUs (Intel Xeon).", "r²SCAN single point (40 atoms, 180 k-points, spin-polarised): 4.8 min on 16 vCPUs (Intel Xeon).", "Together these used 2.8 vCPU-hours."]}}